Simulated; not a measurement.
{"formula": "Pd5Te7", "space_group": "C2/m", "property": "orbital make-up of the electronic states", "method": {"name": "r²SCAN, with Löwdin's projections of the states", "program": "our DFT code", "known_error": "In our tests on 61 crystals, our DFT code and VASP agreed within 0.05 eV on a centre and 1 point on a share nine times in ten, but another choice of orbitals often changes a share by 10 to 60% of itself, and typically moves a centre by 0.1 eV, or by 0.3 for an early metal's d and 0.7 for a metal's p."}, "notes": ["Our DFT code projects the states on free atoms' orbitals, made orthogonal by Löwdin's method, and our own script averages over energy, so counts and shares are approximate.", "A shell's centre is the mean energy of the middle 80% of its filled states, over all its element's atoms, and its marks are the means around their 10% and 90% points. Its count includes its share of the bonds, so a formally empty shell has one too.", "Energies are from the Fermi level, and states are counted down to −12 eV, or −17 for Te 5s and Te 5p. A shell may have gaps between its marks, so its centre is a mean and needn't be a level. Weight in a distant band can pull a mark far out, and the centre too.", "Densities of states are of both spins, and are converged to about 5%, except beside narrow peaks and in dips. Those at the Fermi level are averaged over about 0.1 eV, so beside a steep edge they take in its tail.", "The rest of the states lies in shells that aren't named, such as most elements' outer s, or in no orbital, as between the atoms. Most metals' empty p shells aren't projected on, so their neighbours' counts and shares take in part of that weight.", "These states are calculated without spin–orbit coupling, which would split Te 5p."], "structure": {"cell": {"a": 13.587, "b": 4.015, "c": 11.571, "beta": 112.05}, "sites": [["Pd", "2a", 0, 0, 0], ["Pd", "4i", 0.1094, 0, 0.4251], ["Pd", "4i", 0.3156, 0, 0.1548], ["Te", "2d", 0, 0.5, 0.5], ["Te", "4i", 0.0477, 0, 0.7971], ["Te", "4i", 0.2871, 0, 0.6367], ["Te", "4i", 0.3314, 0, 0.9133]], "relaxed_in": "r²SCAN", "starting_structure": "a calculated one from the Alexandria database"}, "values": {"filled_shells": {"Pd 4d": {"electrons_per_atom": 9.2, "centre_eV": -3.17, "lower_mark_eV": -4.9, "upper_mark_eV": -1.6}, "Te 5s": {"electrons_per_atom": 1.8, "centre_eV": -11.64, "lower_mark_eV": -12.8, "upper_mark_eV": -6.5}, "Te 5p": {"electrons_per_atom": 4.1, "centre_eV": -3.4, "lower_mark_eV": -5.7, "upper_mark_eV": -0.7}}, "states_at_the_fermi_level_per_eV_per_atom": 0.51, "mean_states_per_eV_per_atom_in_ranges_from_the_fermi_level": {"−1.5 to 0 eV": 0.63, "−0.3 to 0 eV": 0.5, "0 to 0.3 eV": 0.5, "0 to 1.5 eV": 0.5}, "shares_at_the_fermi_level_percent": {"Te 5p": 63, "Pd 4d": 27, "Te 5s": 4, "the rest": 5}, "states_at_the_fermi_level_per_eV_per_atom_of_its_element": {"Pd 4d": 0.33, "Te 5s": 0.036, "Te 5p": 0.55}}, "ground_state": {"method": "r²SCAN", "program": "our DFT code", "energy_above_hull_meV_per_atom": 103, "magnetic_order": "none"}, "notes_on_the_results": {"notes": ["Within 1.5 eV of the Fermi level the density of states, per eV and atom and averaged over about 0.1 eV, is highest (0.76) at −0.60 eV. Within 1.5 eV of the Fermi level it is lowest (0.45) at +0.70 eV."]}, "run_times": {"this_property": ["Our DFT code, r²SCAN single point with density of states (12 atoms, 10×10×10 k-mesh, 18×18×18 k-mesh for the density of states): 4.2 min on 16 vCPUs (AMD EPYC)."]}}